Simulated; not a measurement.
{"formula": "Ba3AgTa2O9", "space_group": "C2/m", "property": "orbital make-up of the electronic states", "method": {"name": "r²SCAN, with Löwdin's projections of the states", "program": "our DFT code", "known_error": "In our tests on 61 crystals, our DFT code and VASP agreed within 0.05 eV on a centre and 1 point on a share nine times in ten, but another choice of orbitals often changes a share by 10 to 60% of itself, and typically moves a centre by 0.1 eV, or by 0.3 for an early metal's d and 0.7 for a metal's p."}, "notes": ["Our DFT code projects the states on free atoms' orbitals, made orthogonal by Löwdin's method, and our own script averages over energy, so counts and shares are approximate.", "A shell's centre is the mean energy of the middle 80% of its filled states, over all its element's atoms, and its marks are the means around their 10% and 90% points. Its count includes its share of the bonds, so a formally empty shell has one too.", "What a shell has below the lowest energy that is counted, as in the 2s bands of N, O and F, is left out, so its count can be short.", "Energies are from the valence-band top, and states are counted down to −12 eV, or −17 for Ba 5p. A shell may have gaps between its marks, so its centre is a mean and needn't be a level. Weight in a distant band can pull a mark far out, and the centre too.", "The shares of the highest filled and the lowest empty state are means over any states that are degenerate with them. Those within 0.3 eV can differ, since a flatter band nearby can outweigh that state.", "The rest of the states lies in shells that aren't named, such as most elements' outer s, or in no orbital, as between the atoms. Most metals' empty p shells aren't projected on, so their neighbours' counts and shares take in part of that weight.", "The empty d shell of Ba is projected on for the shares, and not for the counts.", "The d shell of Ba is wide enough to take in part of the neighbours' states, so its weight in the filled states can be too high.", "These states are calculated without spin–orbit coupling, which would split Ba 5p and Ta 5d.", "The remaining notes are on the crystal's structure and ground state.", "r²SCAN can choose the wrong magnetic order, or give one to a crystal that really has none."], "caution": "The crystal's structure or ground state is in some doubt; see the notes after the results.", "structure": {"cell": {"a": 10.081, "b": 5.922, "c": 7.281, "beta": 92.61}, "sites": [["Ag", "2a", 0, 0, 0], ["Ba", "2c", 0, 0, 0.5], ["Ba", "4i", 0.3351, 0, 0.8398], ["Ta", "4i", 0.3296, 0, 0.3326], ["O", "2d", 0, 0.5, 0.5], ["O", "4f", 0.25, 0.25, 0.5], ["O", "4i", 0.1622, 0, 0.1908], ["O", "8j", 0.0992, 0.2676, 0.8145]], "relaxed_in": "r²SCAN", "starting_structure": "a calculated one from the Alexandria database"}, "values": {"filled_shells": {"Ag 4d": {"electrons_per_atom": 9.4, "centre_eV": -3.22, "lower_mark_eV": -5.1, "upper_mark_eV": -0.7}, "Ba 5p": {"electrons_per_atom": 5.9, "centre_eV": -11.33, "lower_mark_eV": -11.6, "upper_mark_eV": -10.2}, "Ta 5d": {"electrons_per_atom": 2.4, "centre_eV": -4.1, "lower_mark_eV": -5.8, "upper_mark_eV": -2.6}, "O 2p": {"electrons_per_atom": 5.1, "centre_eV": -2.7, "lower_mark_eV": -5.0, "upper_mark_eV": -1.0}}, "shares_within_0.3_eV_of_the_valence_band_top_percent": {"O 2p": 56, "Ag 4d": 36, "Ta 5d": 2, "the rest": 5}, "shares_within_0.3_eV_of_the_conduction_band_bottom_percent": {"Ag 4d": 47, "O 2p": 42, "Ta 5d": 4, "the rest": 8}, "shares_of_the_highest_filled_state_percent": {"O 2p": 59, "Ag 4d": 36, "Ta 5d": 1, "the rest": 4}, "shares_of_the_lowest_empty_state_percent": {"Ag 4d": 49, "O 2p": 36, "Ta 5d": 6, "the rest": 9}}, "ground_state": {"method": "r²SCAN", "program": "our DFT code", "energy_above_hull_meV_per_atom": 22, "magnetic_order": "antiferromagnetic"}, "notes_on_the_results": {"notes": ["The highest energy at which Ba 5p holds most of the states is −10.91 eV, and the next band begins 4.60 eV above that.", "The remaining notes are on the crystal's structure and ground state.", "The crystal's relaxation began in space group P-3m1 with 15 atoms in the primitive cell, and didn't keep that symmetry.", "Without a U, the gap in r²SCAN of a compound with moments on an open d shell can be several times too narrow."]}, "run_times": {"this_property": ["Our DFT code, r²SCAN single point with density of states, 2 runs (30 atoms, 6×6×6 k-mesh, 11×11×11 k-mesh for the density of states, spin-polarised): 4.1 min each on 16 vCPUs (AMD EPYC).", "Of these, the runs added for the analysis of the shells (methods run: r²SCAN) used 66 vCPU-minutes.", "Of these, the runs added for the analysis of the band edges (methods run: r²SCAN) used 66 vCPU-minutes.", "A calculation may also rest on runs that weren't added for it."]}}